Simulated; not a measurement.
{"formula": "SrAgScS3", "space_group": "P2_1/m", "property": "elastic stiffness", "method": {"name": "r²SCAN, from the stresses under strains of about 1% with the atoms relaxed, at 0 K", "program": "dft", "known_error": "In our tests of r²SCAN on semiconductors and insulators without moments, the bulk modulus was typically 6% from the measured one (167 crystals), and the shear modulus 4%, mostly too high (57)."}, "notes": ["The constants are the independent ones, in Voigt's notation, with x along a and y in the plane of a and b.", "The first three moduli are a polycrystal's, as Hill's means of Reuss's and Voigt's bounds, and they give the sound speeds and the Debye temperature. The hydrostatic bulk modulus is a single crystal's, in the limit of zero pressure. The minimum conductivity is Cahill's estimate of what vibrations alone would carry in the same solid fully disordered, at high temperature, and isn't the crystal's.", "An elastically stable crystal can still have unstable vibrations.", "The remaining notes are on the crystal's structure and ground state.", "r²SCAN puts Cu's and Ag's filled d levels too high, so such a compound's gap is typically 0.6 to 1.1 eV too narrow, and can close."], "structure": {"cell": {"a": 7.842, "b": 3.927, "c": 8.855, "beta": 106.18}, "sites": [["Ag", "2e", 0.1014, 0.25, 0.091], ["Sr", "2e", 0.2164, 0.25, 0.7491], ["Sc", "2e", 0.6764, 0.25, 0.6573], ["S", "2e", 0.1045, 0.25, 0.3717], ["S", "2e", 0.5519, 0.25, 0.3556], ["S", "2e", 0.7226, 0.25, 0.9664]], "relaxed_in": "r²SCAN", "starting_structure": "a calculated one from the Alexandria database"}, "values": {"bulk_modulus_GPa": 58.3, "shear_modulus_GPa": 29.2, "young_modulus_GPa": 75.0, "poisson_ratio": 0.29, "elastically_stable": true, "elastic_constants_GPa": {"C11": 71.5, "C12": 33.1, "C13": 47.5, "C22": 124, "C23": 42.2, "C33": 103, "C44": 33.4, "C55": 26.3, "C66": 42.8, "C15": -12.8, "C25": 3.7, "C35": 4.7, "C46": 2.5}, "density_g_per_cm3": 4.27, "hydrostatic_bulk_modulus_GPa": 56.0, "bulk_modulus_bounds_GPa": [56.0, 60.5], "shear_modulus_bounds_GPa": [26.1, 32.3], "universal_anisotropy_index": 1.3, "bulk_over_shear_modulus": 2.0, "young_moduli_along_x_y_z_GPa": [39.0, 102, 62.3], "linear_compressibilities_along_x_y_z_per_TPa": [11.1, 4.03, 2.75], "longitudinal_sound_speed_km_per_s": 4.77, "transverse_sound_speed_km_per_s": 2.61, "mean_sound_speed_km_per_s": 2.91, "debye_temperature_K": 310, "minimum_lattice_thermal_conductivity_W_per_m_K": 0.71}, "ground_state": {"method": "r²SCAN", "program": "dft", "energy_above_hull_meV_per_atom": 45, "magnetic_order": "none"}, "run_times": {"this_property": ["r²SCAN relaxation in a fixed cell for the elastic constants, 9 runs (12 atoms, 72 k-points): from 8 s (2 steps) to 16 s (4 steps) on 16 vCPUs (AMD EPYC), summing to 1.8 min."]}}